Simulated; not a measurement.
{"material": "Ho on ZnTe(001)", "family": "semiconductors under one contact", "design": {"semiconductor": "ZnTe", "face": "(001)", "contact": "Ho"}, "name": "Ho on ZnTe(001)", "semiconductor": "ZnTe", "semiconductor_face": "(001)", "contact": "Ho", "contact_structure": "hcp", "contact_space_group": "P6_3/mmc", "spin": "none, so any magnetic order is left out", "terminating_element": null, "segregated_element": null, "method": "Periodic cells of alternating semiconductor and contact, each with two interfaces and its own orientation of the contact, which takes the strain. The learned potential PET-MAD chose each cell's endings and arrangement. Our DFT code then relaxed all but the semiconductor's middle in r²SCAN (PAW, 480 eV). A barrier joins r²SCAN's Fermi level to the bulk's HSE06 band edges through the electrostatic potential in that middle, with spin–orbit coupling in the valence edge. It and the interface energy are means of the cell's two interfaces. The interface energy is against the bulk semiconductor and the strained contact, whose strain energy is the learned potential's, at the chemical potentials given, which are in the middle of any range that is left free, and against the pure element for any added atoms. That with no reservoir has each cell at the potentials that favour it least, of those that the two crystals allow. A relaxation has settled once its forces are under 0.12 eV/Å and the next step promises under 0.03 eV, or once they are under 0.35 eV/Å and two steps have gained under 0.03 eV.", "check_against_measurements": {"summary": "The calculated electron barriers were compared with 84 published values, for cleanly laid metals and a few silicides on 16 semiconductors, and their difference between two semiconductors under one contact was 0.42 eV off (root mean square), or 0.38 eV without two partly finished cases. Diamond, SiC, GaN and ZnO were then set aside, as their barriers had been 0.6 to 1.2 eV off in separate checks of changing the contact, and on the other eleven it was 0.30 eV off, against 0.58 eV for predicting none, with barriers that were 0.16 eV too low on average, and nearly 0.4 eV on ZnS, ZnTe and CdTe. The difference between two contacts on one III–V crystal was worse than predicting none, and so was that between two nitrides or other such compounds on Si or Ge. On Ge, counting a later comparison, six of the seven contacts that were calculated under 0.35 eV measure 0.49 to 0.60. The ordered alloys, InAs, GaSb, AlSb, AlP, BP, BAs, BeTe, CdSe, the polar faces of CdS, compound contacts on any of these but Si and Ge, hole barriers, interface energies and the effect of changing the face are unchecked.", "properties": {"electron barrier": {"bar": "missed, with an error in a change of 0.42 eV, against a bar of 0.40 and 1.50 for predicting no change, once two partly finished cases are counted", "least_change_taken_as_resolved": "0.45 eV"}}, "failed": {"a barrier's change between two contacts on one III–V crystal": "an error in a change of 0.22 eV, against a bar of 0.40 and 0.17 for predicting no change", "a barrier's change between two nitrides or other such compounds on Si or Ge": "an error in a change of 0.36 eV, against a bar of 0.40 and 0.26 for predicting no change"}}, "notes": ["the 4f electrons of Ho are held in the core, as for a trivalent atom", "every interface is clean and at 0 K; the search lets the outer 3 to 4 Å of each crystal mix, which for a reactive metal can take up most or all of the contact, as that may be only 11 Å thick", "the search is short and can miss the lowest arrangement, and the barriers have no image lowering or band bending", "the k-mesh is shifted to leave out the zone's centre, so states at a band's very edge aren't sampled; a negative barrier means that the Fermi level lies in the band, and its size is rough", "VASP supplied the band edges' small steps from the k-mesh to the true extrema, and the spin–orbit shift", "the learned potential was given Y in place of Ho"], "caution": "Some of these results are doubtful; see the notes after them.", "electron_barrier_eV": 0.62, "hole_barrier_eV": 1.34, "hse06_band_gap_eV": 1.96, "interface_energy_J_per_m2": -1.76, "interface_energy_with_no_reservoir_J_per_m2": -1.44, "values_are": "means over the cells", "cells_without_a_result": 0, "barrier_standard_error_eV": 0.18, "barrier_standard_error_is": "from the difference between a cell's two interfaces", "chemical_potentials_against_the_elements_eV": {"Zn": -0.57, "Te": -0.57, "Ho": 0.0}, "cells": [{"contact_face": "(0001)", "contact_strains_percent": [1.7, -2.1], "area_angstrom2": 56.1, "formula": "Ho29Te28Zn24", "electron_barrier_eV": 0.62, "hole_barrier_eV": 1.34, "interface_energy_J_per_m2": -1.76, "rough_electron_barriers_at_the_semiconductors_upper_and_lower_faces_from_the_field_in_its_middle_eV": [0.44, 0.8], "k_mesh": [6, 4, 1], "largest_force_eV_per_angstrom": 0.073, "relaxation_settled": true, "thickest_mixed_layer_angstrom": 4.4, "contact_atoms": 29, "contact_atoms_over_3.6_angstrom_from_the_semiconductors": 10, "structure_from_the_learned_potential": {"lattice_angstrom": [[4.324, 4.324, 0.0], [-8.647, 4.324, 0.0], [4.325, 1.278, 42.942]], "species": ["Ho", "Ho", "Ho", "Ho", "Ho", "Te", "Te", "Te", "Ho", "Ho", "Zn", "Ho", "Ho", "Ho", "Zn", "Zn", "Te", "Te", "Te", "Zn", "Zn", "Zn", "Te", "Te", "Te", "Zn", "Zn", "Zn", "Te", "Te", "Te", "Zn", "Zn", "Zn", "Te", "Te", "Te", "Zn", "Zn", "Zn", "Te", "Te", "Te", "Zn", "Zn", "Zn", "Te", "Te", "Te", "Zn", "Zn", "Zn", "Te", "Te", "Te", "Ho", "Zn", "Ho", "Zn", "Zn", "Te", "Ho", "Ho", "Te", "Te", "Te", "Ho", "Ho", "Ho", "Ho", "Ho", "Ho", "Ho", "Ho", "Ho", "Ho", "Ho", "Ho", "Ho", "Ho", "Ho"], "cartesian_positions_angstrom": [[1.575, 4.945, -18.004], [-4.482, 6.812, -17.929], [-1.904, 4.241, -17.925], [0.524, 1.675, -17.943], [-5.388, 3.362, -17.793], [-2.087, 2.222, -15.41], [-2.416, 6.238, -15.388], [2.21, 2.191, -15.382], [0.02, 4.419, -14.731], [-8.593, 4.317, -14.71], [-4.401, 4.258, -13.011], [-2.202, 6.454, -12.243], [-2.095, 2.189, -12.243], [2.127, 2.154, -12.227], [0.035, 4.414, -11.996], [-4.328, 8.595, -11.975], [-6.463, 4.304, -10.006], [-2.174, 4.324, -10.003], [2.161, 4.336, -9.969], [-8.591, 4.33, -8.399], [-0.047, 4.322, -8.389], [-4.321, 4.327, -8.381], [-4.326, 6.494, -6.893], [0.001, 2.161, -6.891], [0.003, 6.485, -6.891], [-2.162, 2.162, -5.35], [-2.162, 6.486, -5.35], [2.162, 2.162, -5.35], [-2.162, 4.324, -3.822], [-6.486, 4.324, -3.822], [2.162, 4.324, -3.822], [0.0, 0.0, -2.293], [0.0, 4.324, -2.293], [-4.324, 4.324, -2.293], [0.0, 2.162, -0.764], [0.0, 6.486, -0.764], [-4.324, 6.486, -0.764], [-2.162, 6.486, 0.764], [2.162, 2.162, 0.764], [-2.162, 2.162, 0.764], [-6.486, 4.324, 2.293], [2.162, 4.324, 2.293], [-2.162, 4.324, 2.293], [0.0, 4.324, 3.822], [-4.324, 4.324, 3.822], [0.0, 0.0, 3.822], [0.0, 6.486, 5.35], [-4.324, 6.486, 5.35], [0.0, 2.162, 5.35], [2.196, 2.075, 6.849], [-2.202, 2.035, 6.783], [-2.154, 6.588, 6.923], [-2.114, 4.226, 8.325], [2.213, 4.289, 8.394], [-6.49, 4.406, 8.712], [-0.265, 2.119, 9.815], [-2.334, 6.406, 10.33], [-3.993, 3.824, 10.662], [1.222, 5.248, 10.699], [-1.028, 4.565, 11.433], [3.104, 3.609, 12.094], [-2.712, 6.981, 13.148], [-1.989, 2.174, 13.203], [-4.337, 4.239, 13.748], [0.898, 1.338, 14.089], [-0.506, 4.773, 14.169], [3.06, 3.562, 15.387], [-2.87, 5.274, 16.337], [-6.399, 4.384, 16.459], [-0.378, 2.673, 16.538], [0.55, 6.267, 16.503], [-1.068, 4.68, 19.317], [2.446, 5.457, 19.243], [-3.697, 7.266, 19.12], [-4.461, 3.774, 19.322], [1.582, 2.068, 19.285], [0.434, 6.097, 22.204], [-0.464, 2.668, 22.194], [-6.503, 4.333, 22.12], [-3.031, 5.26, 22.207], [3.005, 3.517, 22.111]]}, "structure_relaxed_in_r2scan": {"lattice_angstrom": [[4.324, 4.324, 0.0], [-8.647, 4.324, 0.0], [4.351, 1.321, 42.575]], "species": ["Ho", "Ho", "Ho", "Ho", "Ho", "Te", "Te", "Te", "Ho", "Ho", "Zn", "Ho", "Ho", "Ho", "Zn", "Zn", "Te", "Te", "Te", "Zn", "Zn", "Zn", "Te", "Te", "Te", "Zn", "Zn", "Zn", "Te", "Te", "Te", "Zn", "Zn", "Zn", "Te", "Te", "Te", "Zn", "Zn", "Zn", "Te", "Te", "Te", "Zn", "Zn", "Zn", "Te", "Te", "Te", "Zn", "Zn", "Zn", "Te", "Te", "Te", "Ho", "Zn", "Ho", "Zn", "Zn", "Te", "Ho", "Ho", "Te", "Te", "Te", "Ho", "Ho", "Ho", "Ho", "Ho", "Ho", "Ho", "Ho", "Ho", "Ho", "Ho", "Ho", "Ho", "Ho", "Ho"], "cartesian_positions_angstrom": [[1.599, 4.869, -17.906], [-4.516, 6.751, -17.854], [-1.917, 4.196, -17.865], [0.507, 1.653, -17.856], [-5.417, 3.283, -17.82], [-2.005, 2.197, -15.407], [-2.455, 6.226, -15.409], [2.151, 2.275, -15.369], [-0.009, 4.476, -14.768], [-8.571, 4.298, -14.732], [-4.441, 4.248, -13.007], [-2.233, 6.435, -12.272], [-2.075, 2.229, -12.234], [2.128, 2.185, -12.233], [0.058, 4.46, -12.121], [-4.306, 8.612, -12.064], [-6.487, 4.313, -10.022], [-2.156, 4.339, -9.992], [2.173, 4.353, -9.97], [-8.611, 4.327, -8.398], [-0.017, 4.329, -8.396], [-4.323, 4.326, -8.412], [-4.324, 6.484, -6.878], [0.004, 2.167, -6.874], [-0.0, 6.493, -6.877], [-2.162, 2.162, -5.35], [-2.162, 6.486, -5.35], [2.162, 2.162, -5.35], [-2.162, 4.324, -3.822], [-6.486, 4.324, -3.822], [2.162, 4.324, -3.822], [0.0, 0.0, -2.293], [0.0, 4.324, -2.293], [-4.324, 4.324, -2.293], [0.0, 2.162, -0.764], [0.0, 6.486, -0.764], [-4.324, 6.486, -0.764], [-2.162, 6.486, 0.764], [2.162, 2.162, 0.764], [-2.162, 2.162, 0.764], [-6.486, 4.324, 2.293], [2.162, 4.324, 2.293], [-2.162, 4.324, 2.293], [0.0, 4.324, 3.822], [-4.324, 4.324, 3.822], [0.0, 0.0, 3.822], [0.0, 6.486, 5.35], [-4.324, 6.486, 5.35], [0.0, 2.162, 5.35], [2.203, 2.031, 6.905], [-2.207, 2.008, 6.818], [-2.168, 6.606, 6.946], [-2.166, 4.229, 8.313], [2.228, 4.246, 8.431], [-6.501, 4.351, 8.752], [-0.357, 2.271, 9.744], [-2.613, 6.339, 10.48], [-4.021, 3.66, 10.662], [1.324, 5.184, 10.768], [-0.996, 4.639, 11.43], [3.137, 3.7, 12.322], [-2.688, 7.059, 13.222], [-1.856, 2.26, 13.161], [-4.262, 4.25, 13.698], [0.985, 1.47, 14.147], [-0.483, 4.87, 14.116], [3.176, 3.768, 15.569], [-2.792, 5.291, 16.267], [-6.3, 4.468, 16.426], [-0.305, 2.815, 16.538], [0.536, 6.392, 16.428], [-1.045, 4.73, 19.22], [2.434, 5.42, 19.058], [-3.674, 7.261, 19.01], [-4.413, 3.817, 19.199], [1.58, 2.037, 19.224], [0.465, 6.095, 21.968], [-0.45, 2.635, 21.923], [-6.512, 4.298, 21.903], [-3.051, 5.259, 21.975], [3.005, 3.501, 21.921]]}}], "notes_on_the_results": {"known_limit": "Where our DFT code holds a lanthanide's 4f shell in the core, it uses pslibrary's PAW files with an added f projector. That projector was set by agreement with VASP, so a repeat in VASP isn't wholly independent. ", "notes": ["in cell 1 the two interfaces together are rich in the semiconductor's anions, as the search could choose among a face's endings and add atoms; a real contact with fewer to draw on could have another barrier", "in its cell the two crystals have mixed, so the interface isn't abrupt: the barrier there is that of the mixed layer found, and not of the contact's own crystal and face, and the interface energy includes the heat of that reaction, as far as this thin cell and short search let it go", "the search could add or remove atoms at the chemical potentials given, as if from a reservoir, and the interface energy includes what that gained; had the two crystals been their only source, with pure elements left over, the same cells would give −1.44 J/m², or less if those elements reacted in turn", "the calculated gap is 0.2 to 0.4 eV narrower than the measured one"]}, "run_times": ["structure search with the learned potential PET-MAD (81 atoms): 582 s on 16 vCPUs (AMD EPYC).", "r²SCAN relaxation in our DFT code (81 atoms): 174 s on 16 vCPUs (Intel Xeon).", "r²SCAN single point in our DFT code (81 atoms): 1,126 s on 16 vCPUs (Intel Xeon)."]}